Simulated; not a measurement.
{"formula": "KCaSnCl5", "space_group": "C2/c", "property": "electric field gradients and quadrupole couplings", "method": {"name": "r²SCAN+rVV10", "program": "dft", "known_error": "In our tests on 74 crystals, 83 quadrupole couplings of various elements lay typically 10% from the measured ones, and within 25% four times in five, though small ones can be far off."}, "notes": ["The gradients are for atoms at rest. Vzz is the tensor's principal value of largest size. A coupling is the size of eQVzz/h, for the isotope's tabulated quadrupole moment Q (Stone, IAEA, INDC(NDS)-0833, 2021). A site's number counts its element's sites in the structure's order.", "Spin–orbit coupling is left out, which can move the gradients at and beside Sn. In our tests it moved some heavy elements' by next to nothing, and Bi's in Bi₂Se₃ by over half.", "The remaining notes are on the crystal's structure and ground state.", "The gap of a halide in r²SCAN+rVV10 is typically 25 to 35% too narrow, by our tests."], "caution": "Some of these results are doubtful; see the notes after them.", "values": {"sites": {"K": {"Vzz_1e21_V_per_m2": 1.41, "asymmetry": 0.36, "isotope": "39K", "quadrupole_coupling_size_MHz": 2.05, "highest_NQR_line_MHz": 1.05}, "Ca": {"Vzz_1e21_V_per_m2": 1.61, "asymmetry": 0.98, "isotope": "43Ca", "quadrupole_coupling_size_MHz": 1.59, "highest_NQR_line_MHz": 0.305}, "Sn": {"Vzz_1e21_V_per_m2": -6.84, "asymmetry": 0.87}, "Cl1": {"Vzz_1e21_V_per_m2": 4.82, "asymmetry": 0.96, "Vzz_axis": "at 14° to its shortest bond (to Ca)", "isotope": "35Cl", "quadrupole_coupling_size_MHz": 9.53, "highest_NQR_line_MHz": 5.45}, "Cl2": {"Vzz_1e21_V_per_m2": 9.05, "asymmetry": 0.17, "Vzz_axis": "towards a neighbouring Sn", "isotope": "35Cl", "quadrupole_coupling_size_MHz": 17.9, "highest_NQR_line_MHz": 8.98}, "Cl3": {"Vzz_1e21_V_per_m2": 3.03, "asymmetry": 0.45, "Vzz_axis": "towards a neighbouring Sn", "isotope": "35Cl", "quadrupole_coupling_size_MHz": 5.98, "highest_NQR_line_MHz": 3.09}}}, "structure": {"cell": {"a": 9.887, "b": 11.108, "c": 9.895, "beta": 113.61}, "sites": [["K", "4e", 0, 0.0792, 0.25], ["Ca", "4c", 0.25, 0.25, 0], ["Sn", "4e", 0, 0.4989, 0.25], ["Cl", "4e", 0, 0.7957, 0.25], ["Cl", "8f", 0.0321, 0.3291, 0.0855], ["Cl", "8f", 0.2007, 0.0217, 0.0735]], "relaxed_in": "r²SCAN+rVV10", "starting_structure": "a calculated one from the Alexandria database"}, "ground_state": {"method": "r²SCAN+rVV10", "program": "dft", "energy_above_hull_meV_per_atom": 79, "magnetic_order": "none"}, "notes_on_the_results": {"notes": ["By Löwdin's projections, Cl1's p orbital along the axis of Vzz holds 1.82 electrons, and the two across it 1.89 each on average; Cl2's p orbital along the axis of Vzz holds 1.69 electrons, and the two across it 1.91 each on average; Cl3's p orbital along the axis of Vzz holds 1.79 electrons, and the two across it 1.89 each on average. These counts move charge from anions to cations, so they compare only between sites with like neighbours, and to about 0.03 electron. In our tests such counts followed large changes of a gradient, but not always those of about 10%.", "Where the asymmetry is near 1, Vzz's sign and axis say little."]}, "run_times": {"this_property": ["r²SCAN+rVV10 single point with electric field gradients (16 atoms, 96 k-points): 6 s on 16 vCPUs (AMD EPYC).", "r²SCAN+rVV10 single point (16 atoms, 96 k-points): 18 s on 16 vCPUs (Intel Xeon).", "Together these used 6.4 vCPU-minutes."]}}